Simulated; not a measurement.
{"formula": "AgFeCl5", "space_group": "C2/c", "property": "band gap", "method": {"name": "HSE06, without phonons or spin–orbit coupling", "program": "dft", "known_error": "In our tests on 44 magnetic insulators of 3d metals, HSE06 missed the measured gap, mostly an edge of absorption, by 0.7 eV on average, and was usually too wide."}, "notes": ["Whether the gap is direct is judged in the zone of the magnetic cell, which is twice as large as the crystal's primitive cell and folds its bands.", "HSE06 can hold up moments and open a false gap in a compound that is really a metal, as many with one d electron or a mixed valence are.", "The remaining notes are on the crystal's structure and ground state.", "r²SCAN+U+rVV10 can choose the wrong magnetic order, or give one to a crystal that really has none."], "caution": "The crystal's structure or ground state is in some doubt; see the notes after the results.", "structure": {"cell": {"a": 9.305, "b": 9.638, "c": 9.409, "beta": 119.38}, "sites": [["Ag", "4a", 0, 0, 0], ["Fe", "4e", 0, 0.4175, 0.25], ["Cl", "4e", 0, 0.9345, 0.25], ["Cl", "8f", 0.0317, 0.2956, 0.458], ["Cl", "8f", 0.2082, 0.4284, 0.8437]], "relaxed_in": "r²SCAN+U+rVV10 (U = 2.5 eV on Fe)", "starting_structure": "a calculated one from the Alexandria database"}, "values": {"band_gap_eV": 0.99, "gap_type": "direct", "least_direct_gap_eV": 0.99, "sizes_of_the_largest_moments_within_atomic_spheres_μB": {"Fe": 3.9, "Ag": 0.32, "Cl": 0.17}}, "ground_state": {"method": "r²SCAN+U+rVV10", "program": "dft", "energy_above_hull_meV_per_atom": 66, "band_gap_eV": 0.14, "magnetic_order": "antiferromagnetic"}, "notes_on_the_results": {"notes": ["The remaining notes are on the crystal's structure and ground state.", "The crystal's relaxation moved far from the starting structure."]}, "run_times": {"this_property": ["HSE06 single point with band energies, 3 runs (28 atoms, 12 k-points, spin-polarised): from 84 s to 2.2 min (both of those: bands at 9 k-points) on 32 vCPUs (Intel Xeon), summing to 5.1 min.", "PBEsol+U single point, 2 runs (28 atoms, 6 k-points, spin-polarised): 22 to 44 s each on 4 vCPUs (Intel Xeon).", "PBEsol+U search for the lowest filling of the orbitals (28 atoms, 6 k-points, spin-polarised, light settings): 52 s on 4 vCPUs (Intel Xeon).", "Together these used 2.9 vCPU-hours."]}}